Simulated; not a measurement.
{"material": "Hf0.5Zr0.5O2 with Ca on 3.12% of the cation sites and compensating vacancies on 1.56% of the O sites, as a (001) film at -2% biaxial strain", "series": ["Hf0.5Zr0.5O2 with 1 X on cation sites and 1 anion vacancy, in a cell of 32 formula units, as a (001) film at -2% strain: the element X changes", "Hf0.5Zr0.5O2 with 1 Ca on cation sites and 1 anion vacancy, in a cell of 32 formula units, as a (001) film: the strain changes", "Fluorite oxides with 1 Ca on cation sites and 1 anion vacancy, in a cell of 32 formula units, as a (001) film at -2% strain: the host changes", "Hf0.5Zr0.5O2 with n Ca on cation sites and n anion vacancies, in a cell of 32 formula units, as a (001) film at -2% strain: the number n changes"], "method": "Plane-wave PAW DFT in our DFT code, with static nuclei, in a neutral periodic cell of 32 formula units, Zr16Hf15CaO63. Structures were searched with the learned potential PET-MAD, which also proposed the steps, and relaxed on r²SCAN+rVV10's forces at the k-point (¼, ¼, ¼). Values in r²SCAN, PBEsol and LDA are each relaxed again in that functional, on its own lattice, and HSE06's are single points on the r²SCAN+rVV10 structures. Energies, gaps and charges are taken on four k-points that include Γ, after a search for lower electronic states, which also tries spin in the main method, and in the others if the gap is narrow. A gap is between the last filled and the first empty level there, a defect's included. The smooth cutoff is centred at 570 eV, or 510 eV in HSE06. The film is a bulk cell with no surfaces, whose plane is held at this strain from the same composition's stress-free polar phase (positive is tensile). It can stretch and shear out of that plane. The polar phase's long axis is a, its polar and spacer layers alternate along b, and its polar axis is c. Space groups are those of the pure oxides. The starting state was tested for a plateau by relaxing its atoms further, towards 0.001 eV/Å, and then its cell if they moved, and any fall of over 0.5 meV per formula unit was kept. The reversed states and any minimum on a route weren't tested so. The cations are in one fixed quasi-random arrangement. Coordinations are Hoppe's effective ones, with their weighted bond lengths. The dopants' and vacancies' sites aren't searched again in the reversed state, so it can differ in energy. Uniform reversal is a climbing elastic band on which the rows of anions along c are held in step, as is the ions' net shift along a and b. The atoms are otherwise free. A barrier is its top over the starting state. That top wasn't tested for a second unstable direction, so a lower way may lie beside it. The polarisation is half the charge that a reversal moves along c, by Berry phases. Those phases, and the images' and the reversed state's energies, are at (¼, ¼, ¼). The steepest slope is the field along c at which the band's own path would run downhill throughout. Nothing is relaxed in a field, so it only estimates the intrinsic coercive field. Real films switch by nuclei and moving walls, at lower fields. The free path holds no atoms, and its barrier depends on the cell's size. It was searched with PET-MAD, on which its way between the saddles rests. The other methods have only the saddle that is highest in the main one.", "known_errors": ["The checks against measurements give mean differences, for r²SCAN+rVV10 unless another method is named. Our marks were set beforehand. A value's is in brackets, and changes between compositions or stresses have to be within 50% of their size, with 80% going the right way.", "The polarisation by the tetragonal route, against spontaneous ones inferred from Y-doped HfO2 films: 12% off on 3 values (mark 20%). This met our marks.", "That polarisation, against √3 times the remanent one of (111) HfO2 films with Ce, Y or Zr: 2.1 times as large on 5 values (mark 20%); the changes are 46% off; 2 of 2 go the right way. This missed our marks. A remanent value counts only the part of a film that is polar and switches.", "The steepest slope of a uniform reversal's energy against its polarisation, on the route where it's least, against the coercive fields along c of (111) HfO2 films with Ce, Y or Zr: 7.7 times as large on 5 values (mark 50%). This missed our marks. Films switch by nuclei and moving walls.", "Barriers have no measured values. Other dopants weren't checked, nor the effects of vacancies or strain.", "VASP's r²SCAN+rVV10 differs by 4% on 22 barriers (of 74 meV per formula unit on average).", "In undoped crystals, on 24 barriers (of 106 meV per formula unit on average), the differences from the RPA are 5% for r²SCAN+rVV10, 7% for r²SCAN, 5% for PBEsol, 9% for LDA and 12% for HSE06.", "The free path is searched twice, the second time harder, and the lower sound one is kept. ", "Our DFT code warns that the Berry phases' mesh is coarse, but 2×2×4 k-points changed 15 polarisations by 0.3% at most.", "Another quasi-random arrangement of the dopants changed 48 uniform barriers by 11% on average, and 37 meV per formula unit at most."], "doubts": ["Some of these results are doubtful; see the notes after them."], "starting_state": {"r²SCAN+rVV10": {"a_b_c_A": [5.148, 4.944, 5.153], "angles_deg": [89.8, 90.2, 90.0], "volume_per_cation_site_A3": 32.79, "by_element": {"Ca": {"coordination": 5.9, "bond_A": 2.276, "bader_charge_e": 1.57}, "Hf": {"coordination": 6.7, "bond_A": 2.113, "bader_charge_e": 2.72}, "Zr": {"coordination": 6.7, "bond_A": 2.128, "bader_charge_e": 2.68}, "O": {"coordination": 3.4, "bond_A": 2.121, "bader_charge_e": -1.35}}, "mean_anion_shifts_from_fluorite_A": {"tetragonal_along_a": 0.331, "polar_along_c": 0.288, "antipolar_along_c": 0.285}, "mean_stress_in_the_plane_GPa": -9.8}, "gap_eV": {"r²SCAN+rVV10": 4.03, "HSE06": 5.17}}, "uniform_reversal": {"by the tetragonal structure": {"motion": "The threefold oxygens go back through their fluorite sites, and the same layers end polar.", "barrier_meV_per_formula_unit": {"r²SCAN+rVV10": 51.1, "r²SCAN": 51.5, "PBEsol": 47.5, "LDA": 42.1, "HSE06": 47.4}, "polarisation_uC_per_cm2": {"r²SCAN+rVV10": 54.4, "r²SCAN": 53.3, "PBEsol": 55.0, "LDA": 55.6}, "steepest_slope_as_a_field_there_and_back_MV_per_cm": {"r²SCAN+rVV10": [10.7, 8.5], "r²SCAN": [10.7, 8.6], "PBEsol": [10.0, 8.0], "LDA": [9.0, 7.2]}, "reversed_state's_energy_meV_per_formula_unit": {"r²SCAN+rVV10": 21.7, "r²SCAN": 20.9, "PBEsol": 19.7, "LDA": 20.0}, "r²SCAN+rVV10": {"tetragonal_minimum": "yes", "anions'_mean_travel_against_the_cations_A": 0.555, "effective_charge_of_an_anion_over_that_travel_e": -2.04, "images": {"charge_switched_uC_per_cm2": [0.0, 6.7, 13.8, 21.7, 30.9, 41.1, 52.7, 65.4, 75.1, 82.6, 93.9, 102.0, 108.9], "energy_meV_per_formula_unit": [0.0, 6.6, 21.5, 35.8, 41.4, 36.0, 29.2, 36.9, 47.2, 50.9, 41.3, 27.7, 21.7], "largest_force_left_eV_per_A": 0.03}}, "top": {"r²SCAN+rVV10": {"a_b_c_A": [5.148, 4.944, 5.146], "angles_deg": [90.8, 90.1, 90.0], "volume_per_cation_site_A3": 32.74, "by_element": {"Ca": {"coordination": 6.6, "bond_A": 2.281, "bader_charge_e": 1.57}, "Hf": {"coordination": 6.4, "bond_A": 2.108, "bader_charge_e": 2.73}, "Zr": {"coordination": 6.6, "bond_A": 2.131, "bader_charge_e": 2.69}, "O": {"coordination": 3.3, "bond_A": 2.123, "bader_charge_e": -1.36}}, "mean_anion_shifts_from_fluorite_A": {"tetragonal_along_a": 0.268, "polar_along_c": -0.125, "antipolar_along_c": -0.099}, "mean_stress_in_the_plane_GPa": -10.1}, "gap_eV": {"r²SCAN+rVV10": 4.36, "HSE06": 5.5}}}, "with the layers changing roles": {"motion": "The spacer layers turn polar as the polar ones turn into spacers. Halfway is the Pbcn structure, or the tetragonal one where the antipolar shift vanishes.", "barrier_meV_per_formula_unit": {"r²SCAN+rVV10": 59.7, "r²SCAN": 59.2, "PBEsol": 55.9, "LDA": 52.1, "HSE06": 55.6}, "polarisation_uC_per_cm2": {"r²SCAN+rVV10": 55.3, "r²SCAN": 53.8, "PBEsol": 55.5, "LDA": 56.5}, "steepest_slope_as_a_field_there_and_back_MV_per_cm": {"r²SCAN+rVV10": [10.8, 10.3], "r²SCAN": [10.6, 10.3], "PBEsol": [10.3, 9.6], "LDA": [9.1, 8.8]}, "reversed_state's_energy_meV_per_formula_unit": {"r²SCAN+rVV10": 23.6, "r²SCAN": 22.8, "PBEsol": 23.3, "LDA": 25.1}, "antipolar_shift_near_halfway_A": {"r²SCAN+rVV10": 0.01, "r²SCAN": 0.01, "PBEsol": 0.01, "LDA": 0.01}, "r²SCAN+rVV10": {"anions'_mean_travel_against_the_cations_A": 0.563, "effective_charge_of_an_anion_over_that_travel_e": -2.04, "images": {"charge_switched_uC_per_cm2": [0.0, 8.5, 16.5, 23.5, 30.7, 39.8, 51.1, 65.8, 75.5, 83.6, 93.6, 102.1, 110.6], "energy_meV_per_formula_unit": [0.0, 9.9, 27.1, 39.0, 43.8, 40.9, 33.7, 41.6, 54.5, 59.5, 50.9, 33.6, 23.6], "largest_force_left_eV_per_A": 0.03}}, "top": {"r²SCAN+rVV10": {"a_b_c_A": [5.148, 4.944, 5.15], "angles_deg": [90.3, 89.6, 90.0], "volume_per_cation_site_A3": 32.76, "by_element": {"Ca": {"coordination": 6.6, "bond_A": 2.295, "bader_charge_e": 1.57}, "Hf": {"coordination": 6.5, "bond_A": 2.108, "bader_charge_e": 2.73}, "Zr": {"coordination": 6.5, "bond_A": 2.127, "bader_charge_e": 2.69}, "O": {"coordination": 3.3, "bond_A": 2.121, "bader_charge_e": -1.36}}, "mean_anion_shifts_from_fluorite_A": {"tetragonal_along_a": 0.272, "polar_along_c": -0.128, "antipolar_along_c": 0.115}, "mean_stress_in_the_plane_GPa": -10.4}, "gap_eV": {"r²SCAN+rVV10": 4.27, "HSE06": 5.41}}}, "across the cation planes": {"motion": "The threefold oxygens go on through a plane of cations, by the Pbcm structure. That moves charge the opposite way to the other two routes.", "barrier_meV_per_formula_unit": {"r²SCAN+rVV10": 133.2, "r²SCAN": 142.9, "PBEsol": 133.8, "LDA": 134.2, "HSE06": 157.4}, "polarisation_uC_per_cm2": {"r²SCAN+rVV10": 64.9, "r²SCAN": 65.6, "PBEsol": 65.0, "LDA": 66.1}, "steepest_slope_as_a_field_there_and_back_MV_per_cm": {"r²SCAN+rVV10": [19.0, 19.7], "r²SCAN": [19.8, 20.1], "PBEsol": [19.5, 20.3], "LDA": [20.4, 21.2]}, "reversed_state's_energy_meV_per_formula_unit": {"r²SCAN+rVV10": 0.9, "r²SCAN": 0.9, "PBEsol": 0.8, "LDA": 0.7}, "r²SCAN+rVV10": {"anions'_mean_travel_against_the_cations_A": 0.691, "effective_charge_of_an_anion_over_that_travel_e": -1.96, "images": {"charge_switched_uC_per_cm2": [0.0, 6.6, 14.6, 24.0, 33.6, 43.3, 51.0, 58.9, 60.5, 61.8, 66.2, 76.6, 84.9, 95.3, 105.4, 115.0, 123.2, 129.9], "energy_meV_per_formula_unit": [0.0, 6.1, 27.0, 61.9, 96.9, 118.8, 123.8, 119.9, 118.5, 119.6, 125.7, 133.4, 128.2, 103.3, 64.8, 28.6, 7.2, 0.9], "largest_force_left_eV_per_A": 0.07}}, "top": {"r²SCAN+rVV10": {"a_b_c_A": [5.148, 4.944, 5.115], "angles_deg": [90.0, 89.9, 90.0], "volume_per_cation_site_A3": 32.55, "by_element": {"Ca": {"coordination": 5.8, "bond_A": 2.287, "bader_charge_e": 1.57}, "Hf": {"coordination": 6.2, "bond_A": 2.101, "bader_charge_e": 2.71}, "Zr": {"coordination": 6.2, "bond_A": 2.121, "bader_charge_e": 2.67}, "O": {"coordination": 3.1, "bond_A": 2.104, "bader_charge_e": -1.35}}, "mean_anion_shifts_from_fluorite_A": {"tetragonal_along_a": 0.382, "polar_along_c": 0.688, "antipolar_along_c": 0.681}, "mean_stress_in_the_plane_GPa": -5.8}, "gap_eV": {"r²SCAN+rVV10": 3.76, "HSE06": 4.91}}}}, "easiest_uniform_route": {"r²SCAN+rVV10": "by the tetragonal structure", "r²SCAN": "by the tetragonal structure", "PBEsol": "by the tetragonal structure", "LDA": "by the tetragonal structure", "HSE06": "by the tetragonal structure"}, "lowest_free_path_found": {"search": "PET-MAD relaxed 14 paths, towards 3 reversed states. The one that was kept, by its r²SCAN+rVV10 top, began as the route across the cation planes, taken by single rows of oxygen. It has 8 high summits in PET-MAD, of which r²SCAN+rVV10 refined 1.", "barrier_meV_per_formula_unit": {"r²SCAN+rVV10": 30.6, "r²SCAN": 29.4, "PBEsol": 27.5, "LDA": 31.9, "HSE06": 31.7}, "PET-MAD": {"deepest_well_on_the_way_under_both_polar_states_meV_per_formula_unit": 35}, "r²SCAN+rVV10": {"barrier_eV_per_cell": 0.98, "barrier_over_the_lowest_uniform_one": 0.6, "rows_of_oxygen_at_the_top": {"under a fifth of the way": 0, "on their way": 4, "over four fifths of the way": 4}}, "top": {"r²SCAN+rVV10": {"a_b_c_A": [5.148, 4.944, 5.185], "angles_deg": [92.6, 89.9, 90.0], "volume_per_cation_site_A3": 32.96, "by_element": {"Ca": {"coordination": 5.8, "bond_A": 2.28, "bader_charge_e": 1.57}, "Hf": {"coordination": 6.5, "bond_A": 2.103, "bader_charge_e": 2.71}, "Zr": {"coordination": 6.6, "bond_A": 2.128, "bader_charge_e": 2.68}, "O": {"coordination": 3.3, "bond_A": 2.115, "bader_charge_e": -1.35}}, "mean_anion_shifts_from_fluorite_A": {"tetragonal_along_a": 0.304, "polar_along_c": 0.851, "antipolar_along_c": 0.846}, "mean_stress_in_the_plane_GPa": -8.8}, "gap_eV": {"r²SCAN+rVV10": 4.17, "HSE06": 5.33}}}, "changes": {"from": "Hf0.5Zr0.5O2 with Ca on 3.12% of the cation sites and compensating vacancies on 1.56% of the O sites, as a (001) film at 0% biaxial strain", "the barrier to uniform reversal by the tetragonal structure, in meV per formula unit": {"r²SCAN+rVV10": 1.5, "r²SCAN": 1.8, "PBEsol": -0.5, "LDA": -3.2, "HSE06": -0.1, "methods_agree_on_the_sign": "too close to tell"}, "the barrier to uniform reversal with the layers changing roles, in meV per formula unit": {"r²SCAN+rVV10": 4.5, "PBEsol": 2.6, "LDA": -0.3, "HSE06": 3.1, "methods_agree_on_the_sign": "too close to tell among these, but there is no value in r²SCAN", "note": "The other case's record lists a doubt on this."}, "the barrier to uniform reversal across the cation planes, in meV per formula unit": {"r²SCAN+rVV10": -19.1, "r²SCAN": -21.3, "PBEsol": -20.8, "LDA": -18.0, "HSE06": -24.0, "methods_agree_on_the_sign": "yes"}, "the barrier on the lowest free path found, in meV per formula unit": {"r²SCAN+rVV10": -6.7, "r²SCAN": -7.4, "PBEsol": -5.9, "LDA": -4.4, "HSE06": -6.8, "methods_agree_on_the_sign": "yes"}, "the polarisation that reverses by the tetragonal structure, in μC/cm²": {"r²SCAN+rVV10": 5.5, "r²SCAN": 6.1, "PBEsol": 5.4, "LDA": 4.3, "methods_agree_on_the_sign": "yes"}, "the polarisation that reverses across the cation planes, in μC/cm²": {"r²SCAN+rVV10": -1.1, "r²SCAN": -1.5, "PBEsol": -0.7, "LDA": 0.3, "methods_agree_on_the_sign": "too close to tell"}}, "r²SCAN+rVV10_structure_at_the_top_by_the_tetragonal_structure": {"cell_A": [[10.296, 0.0, 0.0], [0.0, 9.888, 0.0], [-0.015, -0.138, 10.292]], "fractional_positions": {"Ca": "0.9967 0.0051 0.0250", "Hf": "0.9941 0.0063 0.5282; 0.0085 0.2454 0.7771; 0.9947 0.4959 0.5189; 0.0092 0.7500 0.2781; 0.2400 0.2470 0.5283; 0.2449 0.7504 0.5272; 0.5055 0.2470 0.2776; 0.5101 0.2538 0.7779; 0.4888 0.5097 0.0339; 0.4919 0.5070 0.5275; 0.5102 0.7454 0.2836; 0.7431 0.0144 0.7645; 0.7415 0.2405 0.0266; 0.7434 0.2506 0.5208; 0.7382 0.7430 0.0360", "Zr": "0.0079 0.2403 0.2737; 0.9923 0.5075 0.0272; 0.0168 0.7364 0.7620; 0.2527 0.0009 0.2718; 0.2586 0.0103 0.7807; 0.2394 0.2480 0.0266; 0.2555 0.5065 0.2789; 0.2638 0.5081 0.7818; 0.2355 0.7506 0.0293; 0.4920 0.0076 0.0290; 0.4886 0.0088 0.5255; 0.5169 0.7495 0.7801; 0.7561 0.0031 0.2721; 0.7570 0.5016 0.2761; 0.7601 0.5058 0.7757; 0.7517 0.7513 0.5277", "O": "0.1446 0.1241 0.1529; 0.1045 0.1139 0.3992; 0.1417 0.1112 0.6441; 0.1160 0.1249 0.8900; 0.0827 0.3620 0.1284; 0.1586 0.3640 0.3832; 0.0844 0.3541 0.6257; 0.1645 0.3650 0.8766; 0.1396 0.6143 0.1474; 0.1063 0.6174 0.3987; 0.1469 0.6149 0.6485; 0.1125 0.6165 0.8973; 0.1022 0.8617 0.1464; 0.1620 0.8612 0.3830; 0.0923 0.8566 0.6209; 0.1429 0.8666 0.8776; 0.3910 0.1406 0.1496; 0.3544 0.1376 0.3994; 0.3905 0.1423 0.6510; 0.3618 0.1414 0.9006; 0.3344 0.3994 0.1240; 0.4116 0.3946 0.3756; 0.3359 0.3970 0.6238; 0.4181 0.3989 0.8773; 0.3889 0.6435 0.1527; 0.3586 0.6374 0.4004; 0.3992 0.6418 0.6500; 0.3625 0.6426 0.9022; 0.3401 0.8984 0.1192; 0.4101 0.8918 0.3766; 0.3408 0.8952 0.6267; 0.4135 0.8954 0.8737; 0.6384 0.1121 0.1447; 0.6046 0.1158 0.3939; 0.6386 0.1284 0.6422; 0.6046 0.1164 0.8932; 0.5841 0.3567 0.1262; 0.6579 0.3608 0.3793; 0.5895 0.3720 0.6336; 0.6706 0.3561 0.8749; 0.6365 0.6130 0.1547; 0.6088 0.6169 0.4044; 0.6493 0.6273 0.6525; 0.6117 0.6151 0.9045; 0.5873 0.8583 0.1323; 0.6604 0.8610 0.3839; 0.5996 0.8779 0.6386; 0.6806 0.8649 0.8850; 0.8784 0.1451 0.1565; 0.8560 0.1260 0.4044; 0.8886 0.1328 0.6480; 0.8558 0.1255 0.8919; 0.8307 0.3994 0.1145; 0.9057 0.3824 0.3763; 0.8373 0.3905 0.6236; 0.9171 0.3996 0.8698; 0.8902 0.6356 0.1533; 0.8568 0.6278 0.4019; 0.8989 0.6251 0.6445; 0.8650 0.6599 0.8967; 0.8410 0.8839 0.1315; 0.9058 0.8799 0.3929; 0.8554 0.8778 0.6619"}}, "notes_on_the_results": {"doubts": ["In PET-MAD the free path passes through a structure 35 meV per formula unit below both polar states. The barrier that is given counts from the start, and the climb out of that structure is larger."]}, "run_times": ["tighter r²SCAN+rVV10 relaxations of the phases in our DFT code, 6 runs (95 atoms): 67 to 253 s each on 8 vCPUs (AMD EPYC, Intel Xeon).", "one route's r²SCAN+rVV10 relaxations and elastic bands in our DFT code, with starts and steps from PET-MAD, 3 runs (95 atoms): 650 to 3,784 s each on 8 vCPUs (AMD EPYC, Intel Xeon).", "a search for paths with PET-MAD, and its r²SCAN+rVV10 saddles in our DFT code, 2 runs (95 atoms): 992 to 2,173 s each on 16 vCPUs (AMD EPYC, Intel Xeon).", "r²SCAN+rVV10 single points in our DFT code, with a search for lower electronic states and Bader charges (95 atoms): 2,020 s on 8 vCPUs (AMD EPYC).", "the phases, bands and saddle relaxed again in r²SCAN, in our DFT code, with steps from PET-MAD (95 atoms): 2,537 s on 8 vCPUs (Intel Xeon).", "tighter r²SCAN relaxations of the phases in our DFT code (95 atoms): 800 s on 8 vCPUs (Intel Xeon).", "r²SCAN single points in our DFT code, with a search for lower electronic states (95 atoms): 905 s on 8 vCPUs (AMD EPYC).", "the phases, bands and saddle relaxed again in PBEsol, in our DFT code, with steps from PET-MAD (95 atoms): 4,865 s on 8 vCPUs (Intel Xeon).", "tighter PBEsol relaxations of the phases in our DFT code (95 atoms): 270 s on 8 vCPUs (AMD EPYC).", "PBEsol single points in our DFT code, with a search for lower electronic states (95 atoms): 159 s on 8 vCPUs (AMD EPYC).", "the phases, bands and saddle relaxed again in LDA, in our DFT code, with steps from PET-MAD (95 atoms): 1,403 s on 8 vCPUs (AMD EPYC).", "tighter LDA relaxations of the phases in our DFT code (95 atoms): 214 s on 8 vCPUs (AMD EPYC).", "LDA single points in our DFT code, with a search for lower electronic states (95 atoms): 587 s on 8 vCPUs (Intel Xeon).", "HSE06 single points in our DFT code, with a search for lower electronic states (95 atoms): 2,731 s on 16 vCPUs (AMD EPYC).", "r²SCAN+rVV10 single points in our DFT code, with a search for lower electronic states and Berry phases (95 atoms): 3,559 s on 8 vCPUs (Intel Xeon).", "r²SCAN single points in our DFT code, with a search for lower electronic states and Berry phases (95 atoms): 6,352 s on 8 vCPUs (Intel Xeon).", "PBEsol single points in our DFT code, with a search for lower electronic states and Berry phases (95 atoms): 1,090 s on 8 vCPUs (Intel Xeon).", "LDA single points in our DFT code, with a search for lower electronic states and Berry phases (95 atoms): 770 s on 8 vCPUs (AMD EPYC)."]}